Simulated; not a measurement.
{"formula": "Rb3MgCd2Br9", "space_group": "P-3m1", "property": "band gap", "method": {"name": "HSE06, without phonons or spin–orbit coupling, but for the values that name the coupling", "program": "dft", "known_error": "In our tests on 31 oxides and halides of Zn, Cd, Ga, In, Ge, Sn or Sb, HSE06's gap was nearly always narrower than the measured one, by 0.55 eV on average."}, "notes": ["The change that spin–orbit coupling makes to the gap is from HSE06 made self-consistent with it."], "structure": {"cell": {"a": 7.644, "c": 9.365}, "sites": [["Rb", "1a", 0, 0, 0], ["Rb", "2d", "1/3", "2/3", 0.3314], ["Mg", "1b", 0, 0, 0.5], ["Cd", "2d", "1/3", "2/3", 0.8281], ["Br", "3e", 0.5, 0, 0], ["Br", "6i", 0.1635, 0.8365, 0.6627]], "relaxed_in": "r²SCAN+rVV10", "starting_structure": "a calculated one from the Alexandria database"}, "values": {"band_gap_eV": 2.6, "gap_type": "indirect", "valence_top_at": "A", "conduction_bottom_at": "Γ", "least_direct_gap_eV": 2.73, "least_direct_gap_at": "Γ", "band_gap_with_spin_orbit_eV": 2.46, "least_direct_gap_with_spin_orbit_eV": 2.57}, "ground_state": {"method": "r²SCAN+rVV10", "program": "dft", "energy_above_hull_meV_per_atom": 43, "band_gap_eV": 2.04, "magnetic_order": "none"}, "run_times": {"this_property": ["HSE06 single point with band energies, 2 runs (15 atoms): 11 s (9 k-points, bands at 4 k-points) and 28 s (18 k-points, bands at 2 k-points) on 16 vCPUs.", "r²SCAN+SOC single point with band energies (15 atoms, 18 k-points, with a search for the band edges over many further k-points): 29 s on 16 vCPUs (Intel Xeon).", "HSE06+SOC single point with band energies (15 atoms, 9 k-points, bands at 1 k-point): 73 s on 32 vCPUs (Intel Xeon).", "r²SCAN single point, 2 runs (15 atoms): 14 s (18 k-points) and 15 s (100 k-points) on 4 vCPUs.", "r²SCAN single point with band energies, 2 runs (15 atoms, 18 k-points): 12 s (bands at 6 k-points) and 29 s (bands at 24 k-points) on 4 vCPUs (Intel Xeon).", "Together these used 62 vCPU-minutes."]}}